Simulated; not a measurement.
{"formula": "LaRhGeSi2", "space_group": "I4mm", "property": "optical response and colour of a metal", "method": {"name": "r²SCAN", "program": "dft", "known_error": "In our tests on 21 metals, its reflectance near 633 nm missed the measured one by 4 percentage points in the median, but by 19 to 28 in copper, TiN and AuAl₂, and in an earlier test by 38 in VN."}, "notes": ["The spectrum is that of independent particles, without local fields or spin–orbit coupling. The free electrons' damping isn't calculated, but taken as 0.1 eV. The transitions between bands are smeared by 0.1 eV, and their lifetimes, which would smooth peaks and dips, are left out.", "A reflectance is a flat surface's at normal incidence, and the colour is that of its mirror reflection in daylight. They and ε are means over polarisations. The film is free-standing and has that mean ε, and the sunlight is AM1.5G. The sphere is far smaller than the wavelength, and a value for a range is a mean over photon energy.", "r²SCAN misplaces the f levels of La, so the transitions from or to them are unreliable.", "The lowest plasmon is taken as the first energy at which ε₁ rises through zero with an ε₂ under 2, or under 5 if that zero is sharp. The strongest peak of energy loss can lie far higher. Over 8 eV ε₁ often grazes zero, so the plasmon can be many eV wide, and another zero could have counted. Its energy hasn't been tested against measurement."], "structure": {"cell": {"a": 4.312, "c": 10.027}, "sites": [["La", "2a", 0, 0, 0], ["Rh", "2a", 0, 0, 0.3371], ["Ge", "2a", 0, 0, 0.5838], ["Si", "4b", 0, 0.5, 0.2384]], "relaxed_in": "r²SCAN", "starting_structure": "a calculated one from the Open Quantum Materials Database"}, "values": {"unscreened_plasma_energy_of_free_electrons_eV": 3.89, "least_unscreened_plasma_energy_over_polarisations_eV": 3.7, "polarisation_of_plasmon_and_onset": "none, as they are those of the mean ε", "lowest_plasmon_eV": 16.0, "interband_onset_eV": null, "reflectance_percent": {"450 nm": 51, "550 nm": 51, "633 nm": 56, "650 nm": 56}, "permittivity_at_633_nm": {"ε1": 0.14, "ε2": 20}, "interband_ε2": {"0.5 eV": 34, "0.75 eV": 36, "1 eV": 34, "1.25 eV": 29, "1.5 eV": 32, "2 eV": 20, "3 eV": 17, "5 eV": 9.7}, "colour_CIELAB": {"L*": 77, "a*": 3, "b*": 1, "C*": 3}, "sunlight_absorbed_by_an_opaque_piece_percent": 44, "daylight_through_a_10_nm_film_percent": 24, "width_of_hyperbolic_range_eV": 0.0, "absorption_of_a_small_sphere_in_water_um2_per_um3": {"400 to 700 nm": 13, "700 to 1350 nm": 4.5}, "mean_interband_ε2_from_800_to_2500_nm": 33}, "ground_state": {"method": "r²SCAN", "program": "dft", "energy_above_hull_meV_per_atom": 0, "magnetic_order": "none"}, "notes_on_the_results": {"notes": ["The free electrons' plasma energy is 3.89 eV (4.0 across c and 3.7 along c). The mean ε₁ first rises through zero at 0.65 eV, but with an ε₂ of 38 that is too damped to count as a plasmon. The lowest zero that is sharp, or has little loss, is the plasmon at 16.00 eV.", "The mean ε₂ of the transitions between bands is already over 1 at 0.3 eV, the lowest energy that is looked at, so no onset is given. A clear window, in which it stays under 1 just above the plasmon, is looked for only where the plasmon lies under 5 eV.", "At 633 nm, by axis, ε is −5.2 + 21i across c and 11 + 19i along c. Depending on the polarisation, it reflects 60% across c and 47% along c, a contrast of 12 points by the unrounded values.", "The absorption of a small sphere of it in water has no strong, clear peak between 0.5 and 5 eV, but rises to 54 μm² per μm³ by 5 eV. The sphere's plasmon needs ε₁ near −3.5 and a small ε₂.", "From 1.51 eV to 2.29 eV, ε₁ is negative for one polarisation and positive for another, and that is the widest of several such stretches. But to count as hyperbolic it has to be larger in size than ε₂ in both, and no such range is 0.05 eV wide. Within that stretch it comes nearest at 1.84 eV, where ε is −7.1 + 25i across c and 10 + 17i along c."]}, "run_times": {"this_property": ["r²SCAN single point with independent-particle optics (5 atoms, 600 k-points, 45 empty bands, k·p interpolation between the k-points): 3.5 min on 4 vCPUs (AMD EPYC)."]}}